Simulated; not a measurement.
{"series": "Ions by the loss of Br from BBr₃₋ₙIₙ, in the gas", "what_changes": "the number of Br ligands that I replaces, n", "about": "These values are gathered from the members' own records, and the series may have further members that aren't given here. A pair of members is compared in the methods that have both. The methods disagree on it if two put it in opposite orders, each by more than any stated margin, and it's otherwise too close to tell if one is within that margin. Signs are counted likewise. A percentage is null where the mean size is within the margin. Agreement between methods doesn't show that they're right.", "quantities": [{"quantity": "the threshold at 0 K of dissociative attachment, with the electron on what is lost, in eV", "methods_and_checks": ["A threshold is the least energy that an electron has to bring for the parts at rest, with no barrier or resonance calculated, and a negative one means that the step gives out energy. Single points in PySCF, in a triple-zeta basis with diffuse functions (quadruple zeta for CCSD(T)), on ωB97X-D3(BJ) structures, with a shared spin–orbit shift and, unless the value is vertical, zero-point energy. A member may never have been made. Each ion has the lowest form that any start reached. Other isomers weren't searched for, and may lie lower. Thresholds of attachment aren't checked against measurements."], "members": [{"member": "e⁻ + BBr3 → BBr2 + Br⁻", "ωB97M-V": 1.02, "PBE0-D3(BJ)": 0.93, "r²SCAN-D4": 0.8, "B2GP-PLYP-D3(BJ)": 0.96, "CCSD(T)": 0.93}, {"member": "e⁻ + BBr2I → BBrI + Br⁻", "ωB97M-V": 0.98, "PBE0-D3(BJ)": 0.9, "r²SCAN-D4": 0.76, "B2GP-PLYP-D3(BJ)": 0.93, "CCSD(T)": 0.88}, {"member": "e⁻ + BBrI2 → BI2 + Br⁻", "ωB97M-V": 0.96, "PBE0-D3(BJ)": 0.87, "r²SCAN-D4": 0.72, "B2GP-PLYP-D3(BJ)": 0.9, "CCSD(T)": 0.83}], "agreement": {"margin": 0.05, "all methods": {"on_each_member's_sign": {"agree": 3, "disagree": 0}, "on_each_pair's_order": {"agree": 1, "disagree": 0, "too_close_to_tell": 2}}, "PBE0-D3(BJ) against ωB97M-V": {"on_each_member's_sign": {"agree": 3, "disagree": 0}, "on_each_pair's_order": {"agree": 1, "disagree": 0, "too_close_to_tell": 2}, "mean_difference": -0.0867, "mean_absolute_difference_as_percent_of_the_mean_size": 8.8, "mean_absolute_difference_in_changes_between_members_as_percent_of_their_mean_size": null}, "r²SCAN-D4 against ωB97M-V": {"on_each_member's_sign": {"agree": 3, "disagree": 0}, "on_each_pair's_order": {"agree": 1, "disagree": 0, "too_close_to_tell": 2}, "mean_difference": -0.227, "mean_absolute_difference_as_percent_of_the_mean_size": 23.0, "mean_absolute_difference_in_changes_between_members_as_percent_of_their_mean_size": null}, "B2GP-PLYP-D3(BJ) against ωB97M-V": {"on_each_member's_sign": {"agree": 3, "disagree": 0}, "on_each_pair's_order": {"agree": 1, "disagree": 0, "too_close_to_tell": 2}, "mean_difference": -0.0567, "mean_absolute_difference_as_percent_of_the_mean_size": 5.7, "mean_absolute_difference_in_changes_between_members_as_percent_of_their_mean_size": null}, "CCSD(T) against ωB97M-V": {"on_each_member's_sign": {"agree": 3, "disagree": 0}, "on_each_pair's_order": {"agree": 1, "disagree": 0, "too_close_to_tell": 2}, "mean_difference": -0.107, "mean_absolute_difference_as_percent_of_the_mean_size": 10.8, "mean_absolute_difference_in_changes_between_members_as_percent_of_their_mean_size": null}}}, {"quantity": "the threshold at 0 K of dissociative ionisation, in eV", "methods_and_checks": ["A threshold is the least energy that an electron has to bring for the parts at rest, with no barrier or resonance calculated, and a negative one means that the step gives out energy. Single points in PySCF, in a triple-zeta basis with diffuse functions (quadruple zeta for CCSD(T)), on ωB97X-D3(BJ) structures, with a shared spin–orbit shift and, unless the value is vertical, zero-point energy. A member may never have been made. Each ion has the lowest form that any start reached. Other isomers weren't searched for, and may lie lower. The check that follows covers only the members that are marked as within it. On 16 measured thresholds of dissociative ionisation (of halomethanes, three hydrides and three carbonyls), ωB97M-V is off by a mean of 0.25 eV (2.1%), which passes the limit of 3% that was set beforehand, as do its trends."], "members": [{"member": "e⁻ + BBr3 → BBr2⁺ + Br + 2 e⁻", "ωB97M-V": 11.26, "PBE0-D3(BJ)": 11.41, "r²SCAN-D4": 11.37, "B2GP-PLYP-D3(BJ)": 11.26, "CCSD(T)": 11.31}, {"member": "e⁻ + BBr2I → BBrI⁺ + Br + 2 e⁻", "ωB97M-V": 11.07, "PBE0-D3(BJ)": 11.19, "r²SCAN-D4": 11.15, "B2GP-PLYP-D3(BJ)": 11.03, "CCSD(T)": 11.08}, {"member": "e⁻ + BBrI2 → BI2⁺ + Br + 2 e⁻", "ωB97M-V": 10.93, "PBE0-D3(BJ)": 11.02, "r²SCAN-D4": 10.96, "B2GP-PLYP-D3(BJ)": 10.85, "CCSD(T)": 10.88}], "agreement": {"margin": 0.05, "all methods": {"on_each_member's_sign": {"agree": 3, "disagree": 0}, "on_each_pair's_order": {"agree": 3, "disagree": 0}}, "PBE0-D3(BJ) against ωB97M-V": {"on_each_member's_sign": {"agree": 3, "disagree": 0}, "on_each_pair's_order": {"agree": 3, "disagree": 0}, "mean_difference": 0.12, "mean_absolute_difference_as_percent_of_the_mean_size": 1.1, "mean_absolute_difference_in_changes_between_members_as_percent_of_their_mean_size": 18.2}, "r²SCAN-D4 against ωB97M-V": {"on_each_member's_sign": {"agree": 3, "disagree": 0}, "on_each_pair's_order": {"agree": 3, "disagree": 0}, "mean_difference": 0.0733, "mean_absolute_difference_as_percent_of_the_mean_size": 0.7, "mean_absolute_difference_in_changes_between_members_as_percent_of_their_mean_size": 24.2}, "B2GP-PLYP-D3(BJ) against ωB97M-V": {"on_each_member's_sign": {"agree": 3, "disagree": 0}, "on_each_pair's_order": {"agree": 3, "disagree": 0}, "mean_difference": -0.04, "mean_absolute_difference_as_percent_of_the_mean_size": 0.4, "mean_absolute_difference_in_changes_between_members_as_percent_of_their_mean_size": 24.2}, "CCSD(T) against ωB97M-V": {"on_each_member's_sign": {"agree": 3, "disagree": 0}, "on_each_pair's_order": {"agree": 3, "disagree": 0}, "mean_difference": 0.00333, "mean_absolute_difference_as_percent_of_the_mean_size": 0.3, "mean_absolute_difference_in_changes_between_members_as_percent_of_their_mean_size": 30.3}}}, {"quantity": "the threshold at 0 K of dissociative attachment, with the electron on what remains, in eV", "methods_and_checks": ["A threshold is the least energy that an electron has to bring for the parts at rest, with no barrier or resonance calculated, and a negative one means that the step gives out energy. Single points in PySCF, in a triple-zeta basis with diffuse functions (quadruple zeta for CCSD(T)), on ωB97X-D3(BJ) structures, with a shared spin–orbit shift and, unless the value is vertical, zero-point energy. A member may never have been made. Each ion has the lowest form that any start reached. Other isomers weren't searched for, and may lie lower. Thresholds of attachment aren't checked against measurements."], "members": [{"member": "e⁻ + BBr3 → BBr2⁻ + Br", "ωB97M-V": 2.56, "PBE0-D3(BJ)": 2.75, "r²SCAN-D4": 2.74, "B2GP-PLYP-D3(BJ)": 2.7, "CCSD(T)": 2.47}, {"member": "e⁻ + BBr2I → BBrI⁻ + Br", "ωB97M-V": 2.37, "PBE0-D3(BJ)": 2.56, "r²SCAN-D4": 2.54, "B2GP-PLYP-D3(BJ)": 2.52, "CCSD(T)": 2.29}, {"member": "e⁻ + BBrI2 → BI2⁻ + Br", "ωB97M-V": 2.23, "PBE0-D3(BJ)": 2.41, "r²SCAN-D4": 2.37, "B2GP-PLYP-D3(BJ)": 2.39, "CCSD(T)": 2.13}], "agreement": {"margin": 0.05, "all methods": {"on_each_member's_sign": {"agree": 3, "disagree": 0}, "on_each_pair's_order": {"agree": 3, "disagree": 0}}, "PBE0-D3(BJ) against ωB97M-V": {"on_each_member's_sign": {"agree": 3, "disagree": 0}, "on_each_pair's_order": {"agree": 3, "disagree": 0}, "mean_difference": 0.187, "mean_absolute_difference_as_percent_of_the_mean_size": 7.8, "mean_absolute_difference_in_changes_between_members_as_percent_of_their_mean_size": 3.0}, "r²SCAN-D4 against ωB97M-V": {"on_each_member's_sign": {"agree": 3, "disagree": 0}, "on_each_pair's_order": {"agree": 3, "disagree": 0}, "mean_difference": 0.163, "mean_absolute_difference_as_percent_of_the_mean_size": 6.8, "mean_absolute_difference_in_changes_between_members_as_percent_of_their_mean_size": 12.1}, "B2GP-PLYP-D3(BJ) against ωB97M-V": {"on_each_member's_sign": {"agree": 3, "disagree": 0}, "on_each_pair's_order": {"agree": 3, "disagree": 0}, "mean_difference": 0.15, "mean_absolute_difference_as_percent_of_the_mean_size": 6.3, "mean_absolute_difference_in_changes_between_members_as_percent_of_their_mean_size": 6.1}, "CCSD(T) against ωB97M-V": {"on_each_member's_sign": {"agree": 3, "disagree": 0}, "on_each_pair's_order": {"agree": 3, "disagree": 0}, "mean_difference": -0.09, "mean_absolute_difference_as_percent_of_the_mean_size": 3.8, "mean_absolute_difference_in_changes_between_members_as_percent_of_their_mean_size": 6.1}}}]}